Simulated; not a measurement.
{"formula": "MgCdO2", "space_group": "R-3m", "property": "surface energy and band edges", "of": {"face": "(0 1 -1 2)", "termination": "O, with MgCd at 1.23 Å beneath it as cut"}, "method": {"name": "r²SCAN on a slab, with HSE06 for the band edges that are marked so", "program": "dft", "known_error": "In our tests on ten faces, ionisation energies were on average 0.4 eV off in HSE06 and 0.8 in r²SCAN, and up to 1.1 and 1.7 too low (MgO), and seven faces' affinities 0.3 and 0.4 eV off on average, and up to 0.9 and 1.2; the surface energy is untested."}, "notes": ["The band edges are the crystal's own, and leave out the face's states in the gap.", "The cut parts a slightly buckled plane of atoms, and a face that ends in the whole plane can have very different values.", "The cut breaks 23.0 Cd–O (2.34 Å) and 11.5 Mg–O (2.14 Å) bonds per nm², for the two new faces together.", "The slab is bare and stoichiometric. A learned potential (PET-OMat) chose its cut and starting positions, from which r²SCAN relaxed it, with its middle held. A reconstruction may have been missed.", "The remaining notes are on the crystal's structure and ground state.", "The gap of an oxide of Zn, Cd, In or tetravalent Sn in r²SCAN is often half the real one."], "values": {"surface_energy_J_per_m2": 1.91, "ionisation_energy_eV": 7.77, "electron_affinity_eV": 5.71, "ionisation_energy_hse06_eV": 8.44, "electron_affinity_hse06_eV": 5.51, "gap_at_face_eV": 1.3, "filled_surface_states_above_valence_top_eV": 0.77, "tensile_surface_stress_averaged_over_directions_N_per_m": 0.1, "outer_atoms_move_out_from_slab_middle_A": {"O": -0.21}}, "structure": {"cell": {"a": 3.139, "c": 15.717}, "sites": [["Mg", "3a", 0, 0, 0], ["Cd", "3b", 0, 0, 0.5], ["O", "6c", 0, 0, 0.2604]], "relaxed_in": "r²SCAN", "starting_structure": "a calculated one from the Open Quantum Materials Database", "slab": {"atoms": 32, "thickness_A": 20.6, "surface_cell": {"a": 3.14, "b": 5.54, "gamma": 90.0}}}, "ground_state": {"method": "r²SCAN", "program": "dft", "energy_above_hull_meV_per_atom": 59, "magnetic_order": "none"}, "run_times": {"this_property": ["The learned potential PET-OMat, first guess at the structure, which DFT may not use (4 atoms): 8 s on 4 vCPUs (AMD EPYC).", "The learned potential PET-OMat, screening and relaxations of candidate slabs, 3 runs (at most 128 atoms): from 36 s (1 face) to 2.5 min (13 faces) on 16 vCPUs (AMD EPYC), summing to 3.8 min.", "r²SCAN relaxation in a fixed cell (28 atoms, 18 k-points, cell with vacuum, 4 steps): 37 s on 4 vCPUs (Intel Xeon Platinum 8488C).", "r²SCAN single point, 2 runs: 4 s (4 atoms, 308 k-points) and 80 s (28 atoms, 28 k-points, cell with vacuum) on 4 vCPUs.", "r²SCAN relaxation in a fixed cell, 7 runs (cell with vacuum): from 12 s (24 atoms, 18 k-points, 5 steps) to 50 s (80 atoms, 6 k-points, 6 steps) on 16 vCPUs (AMD EPYC), summing to 3.0 min.", "r²SCAN single point, 9 runs (cell with vacuum): from 10 s (56 atoms, 4 k-points) to 49 s (80 atoms, 12 k-points) on 16 vCPUs (AMD EPYC), summing to 3.5 min.", "r²SCAN single point, 5 runs: from 6 s (4 atoms, 280 k-points) to 20 s (24 atoms, 28 k-points, cell with vacuum) on 4 vCPUs (AMD EPYC), summing to 60 s.", "r²SCAN single point with band energies, 4 runs (cell with vacuum): from 17 s (32 atoms, 28 k-points, bands at 37 k-points) to 1.8 min (80 atoms, 12 k-points, bands at 20 k-points) on 16 vCPUs (AMD EPYC), summing to 3.7 min.", "r²SCAN single point with band energies, 2 runs (4 atoms, bands at 1 k-point): 3 s (256 k-points) and 4 s (196 k-points) on 4 vCPUs (AMD EPYC).", "HSE06 single point with band energies (4 atoms, 256 k-points, bands at 2 k-points): 4 s on 16 vCPUs (AMD EPYC).", "HSE06 single point, 4 runs (cell with vacuum): from 26 s (28 atoms, 8 k-points) to 51 s (56 atoms, 4 k-points) on 16 vCPUs (AMD EPYC), summing to 2.6 min.", "Together these used 4.7 vCPU-hours.", "These runs were for 4 cuts of its faces together."]}}